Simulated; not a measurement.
{"property": "core-level binding energies and their shifts (XPS)", "surface": "bare Si₀.₅Ge₀.₅(100), with buckled dimers (p(2×2))", "species": "SiH2I2 (diiodosilane), after a reaction on the surface. It is split into H2ISi (bonded to the surface's Ge and Si) and I (bonded to the surface's Si). Within the adsorbate 1 I–Si bond opened.", "structure_from": "r²SCAN+rVV10 in our DFT code relaxed it, after a search with a learned potential. That search was for the whole adsorbate and met this product on the way, so other products may lie lower, and the barrier to it wasn't calculated. In that functional it lies at -2.73 eV from the clean slab and the free adsorbate.", "series": ["Core levels of the products of the adsorption of the disubstituted silanes, SiH2X2, on bare Si₀.₅Ge₀.₅(100), with buckled dimers (p(2×2)), changing the group X", "Core levels of the products of the adsorption of SiH2I2 on the bare (100) faces of group IV, changing the crystal", "Core levels of the products of the adsorption of SiH2I2 on Si₀.₅Ge₀.₅(100), changing how the surface is ended"], "slab": "The slab was cut from the bulk crystal, with 7 atomic layers and an H-capped back. The lowest 2 layers and their H are held. Here its cell has 29 Si, 28 Ge, 18 H and 2 I in all, on 1.22 nm², which makes 0.82 of the added species per nm². The alloy is one random arrangement, with each layer half Ge and every dimer Si–Ge, whereas Ge gathers at a real face.", "definition": "A binding energy is the energy that takes one electron out of that atom's core shell, with the other electrons relaxed and the nuclei held, as in the main line of an X-ray photoelectron spectrum (XPS). It counts from the clean face's vacuum level, with the substrate's own lines held where they are on the clean face, as spectra are aligned in practice. A measured spectrum counts from the sample's Fermi level, and so lies several eV lower, so it's the distances between the lines here, the substrate's included, that compare with one. A shift is this line less the other, so that a positive one is a higher binding energy. Its initial-state part is the change in the depth of the shell's Kohn–Sham level without a hole, and its final-state part is the rest, which is negative where the hole is better screened. Satellites, multiplets and vibrations are left out.", "method": "Plane-wave PAW DFT in VASP 6.6.1, in r²SCAN, HSE06 and PBEsol, all on that one structure, with a cutoff of 450 eV, real-space projectors, Gaussian smearing of 0.05 eV, a shifted 2×2 mesh, and the Coulomb kernel cut off across the vacuum. The PAW files are Si_GW, Ge_d, H and I. Each energy is the difference of two self-consistent total energies, with and without the hole (ΔSCF). The hole is spherical and has no spin, and the rest of the core is frozen. The runs have no spin. The electron leaves the slab. Our own classical correction turns the thin slab, with a hole in every cell, into a thick solid with one hole. It treats the hole as a charge in a layered dielectric (after Komsa and Pasquarello, Phys. Rev. Lett. 110, 095505, 2013), whose permittivity is the slab's own answer to a field in r²SCAN. With a hole the bands' fillings are held, with few or no empty bands, so VASP's warnings of too few bands and of their order are expected. The energy is minimised until a step gains under 3 meV, or for at most 16 steps (twice, if those still gain over 30), in PBEsol from the ground state's orbitals, and then in each other functional from the last one's. That aims at the state which grows out of the ground state, though where the hole pulls an empty level down, electrons can drift into it. Ge's 3d shell is in the valence, so a hole in its 3p shell stands in for one in 3d. HSE06 took one point of that mesh, plus r²SCAN's change from there to the whole mesh. Charges are Bader's, from critic2, and count the hole's own. They're only a rough guide to a shift, since a hole makes its atom's basin swell, and the border between two atoms of one element moves easily. So a species' gain of Bader electrons overstates what the hole draws from the slab, most of all where its atom is bonded to the surface. A bond here is a distance within about 0.4 Å of the sum of two covalent radii. For H that is 0.3 Å, so a line's fragment may be named without an H that bridges to the surface.", "scale": "The calculation gives only differences, so each functional is made to match one measured line of each element, which no shift depends on: Si 2p3/2 at 107.1 eV in SiH4 gas (our estimate from the 107.3 eV that Ozaki et al., 2016 give for Si 2p, which we take for the doublet's centre); I 3d5/2 at 627.56 eV in HI gas (as given by Beach, 1985); Ge 3d5/2 at 36.85 eV in GeH4 gas (our estimate from the unresolved doublet's 36.9 eV in Perry and Jolly, 1973, on a later calibration).", "known_errors": "Our lab check was on bare and ended faces of Si, Ge, diamond and SiC, small organic molecules on Si and Ge, and bare III–V faces. r²SCAN missed 31 measured shifts between two lines of one element in one sample by 0.12 eV on average, or 25% of their mean size (HSE06 by 0.12 eV and PBEsol by 0.14 eV), and by 0.6 at most, and had the right sign in 24 of the 25 of 0.2 eV or more. It missed 6 distances between lines of unlike elements by 0.17 eV on average, or 0.06% (HSE06 by 0.16 eV and PBEsol by 0.24 eV), and by 0.3 at most. In a change of those from one species or surface to another it missed by 0.23 eV, or 25% of the changes' mean size. That met our own marks. It had no case like this one, with such a species on this sort of substrate, so these values' errors may be larger. On the molecules by which we chose the PAW files, r²SCAN's shifts differed on average from those of all-electron PySCF, whose whole core relaxes, by 0.18 eV for Si (7%; 6 molecules; 0.11 eV in the final-state part alone), 0.05 eV for I (1%; 3 molecules; 0.32 eV in the final-state part alone) and 0.04 eV for Ge (1%; 5 molecules; 0.10 eV in the final-state part alone). In tests on a few insulators and semiconductors, a line moved by 0.03 eV on average and 0.16 at most with the holes twice as far apart, at the same coverage (21 holes, in PBEsol); by 0.03 eV on average and 0.10 at most with a thicker slab (9 holes, in PBEsol); by 0.01 eV on average and 0.08 at most with a finer k-mesh (15 holes, in PBEsol); by 0.03 eV on average and 0.13 at most with a cutoff of 600 eV and exact projectors (9 holes, in r²SCAN). Between our thin slabs of one compound, the distance of the substrate's own lines from each other varies by up to about 0.4 eV (0.7 in SrTiO₃). No shift of a surface species from a free molecule was checked against measurements, and such a one also has the error of the face's vacuum level. The lines are for this coverage, and include the field of the species in the other cells. In three PBEsol tests outside metals, a quarter of the coverage moved a line by 0.14 to 0.37 eV, or 14 to 27% of the species' change to the vacuum level. A line also depends on its structure: bonds 0.02 Å shorter moved one molecule's Hf 4f by 0.22 eV.", "substrate": {"about": "Its own lines are of a hole on one atom near the clean slab's middle, which is only 4 Å under its outermost atoms, moved by their initial-state shifts to the mean of that element's atoms there.", "binding_energy_eV": {"Si 2p3/2": {"r²SCAN": 104.21, "HSE06": 104.23, "PBEsol": 104.29}, "Ge 3d5/2": {"r²SCAN": 33.92, "HSE06": 33.94, "PBEsol": 33.93}}, "standard_deviation_of_those_atoms'_levels_in_r²SCAN_eV": {"Si": 0.13, "Ge": 0.08}, "electronic_permittivity_in_the_slab's_middle_in_r²SCAN": 14.9, "change_of_the_vacuum_level_from_the_clean_face's_in_r²SCAN_eV": -0.36}, "lines": [{"line": "Si 2p3/2", "atom": "Si1", "which_is": "Si in H2ISi, bonded to 2 H and I, and to Ge of the surface", "atoms_like_it_with_itself": 1, "bond_lengths_ang": {"H": [1.48, 1.48], "I": [2.56], "surface Ge": [2.38]}, "height_over_the_clean_face's_outermost_heavy_atom_ang": 1.6, "doubt": "Its energy was slow to settle, probably as electrons drifted into a level that the hole pulls down. So every functional's value may include some or all of that transfer, and a measured line may be split, or lie higher. ", "binding_energy_eV": {"r²SCAN": 105.87, "HSE06": 105.94, "PBEsol": 105.74}, "shifts": [{"from": "the substrate's own line", "eV": {"r²SCAN": 1.66, "HSE06": 1.71, "PBEsol": 1.45}, "initial-state_part_in_r²SCAN_eV": 1.08, "final-state_part_in_r²SCAN_eV": 0.58}, {"from": "free SiH2I2's Si bonded to 2 H and 2 I", "eV": {"r²SCAN": -2.15, "HSE06": -2.14, "PBEsol": -2.22}, "initial-state_part_in_r²SCAN_eV": 0.02, "final-state_part_in_r²SCAN_eV": -2.17}], "in_r²SCAN": {"bader_charge_without_and_with_the_hole_e": [1.76, 0.73], "species'_gain_of_bader_electrons_with_the_hole": 0.75, "correction_for_the_hole's_images_already_included_eV": 2.5}}, {"line": "I 3d5/2", "atom": "I2", "which_is": "I in H2ISi, bonded to Si, and to Si of the surface", "atoms_like_it_with_itself": 1, "bond_lengths_ang": {"Si": [2.56], "surface Si": [2.77]}, "height_over_the_clean_face's_outermost_heavy_atom_ang": 1.7, "binding_energy_eV": {"r²SCAN": 625.7, "HSE06": 625.67, "PBEsol": 625.56}, "shifts": [{"from": "free SiH2I2's I bonded to Si", "eV": {"r²SCAN": -0.93, "HSE06": -0.98, "PBEsol": -1.08}, "initial-state_part_in_r²SCAN_eV": 1.35, "final-state_part_in_r²SCAN_eV": -2.28}], "in_r²SCAN": {"bader_charge_without_and_with_the_hole_e": [-0.43, 0.08], "species'_gain_of_bader_electrons_with_the_hole": 0.43, "correction_for_the_hole's_images_already_included_eV": 2.52}}, {"line": "I 3d5/2", "atom": "I3", "which_is": "I, bonded to Si of the surface", "atoms_like_it_with_itself": 1, "bond_lengths_ang": {"surface Si": [2.49]}, "height_over_the_clean_face's_outermost_heavy_atom_ang": 1.8, "binding_energy_eV": {"r²SCAN": 624.55, "HSE06": 624.5, "PBEsol": 624.49}, "shifts": [{"from": "free SiH2I2's I bonded to Si", "eV": {"r²SCAN": -2.09, "HSE06": -2.14, "PBEsol": -2.16}, "initial-state_part_in_r²SCAN_eV": -0.02, "final-state_part_in_r²SCAN_eV": -2.07}], "in_r²SCAN": {"bader_charge_without_and_with_the_hole_e": [-0.54, 0.07], "species'_gain_of_bader_electrons_with_the_hole": 0.31, "correction_for_the_hole's_images_already_included_eV": 2.55}}, {"line": "Si 2p3/2", "atom": "Si4", "which_is": "surface Si bonded to Si and 2 Ge, and to I of the species", "atoms_like_it_with_itself": 1, "bond_lengths_ang": {"Si": [2.34], "Ge": [2.41, 2.5], "species I": [2.77]}, "height_over_the_clean_face's_outermost_heavy_atom_ang": -0.6, "binding_energy_eV": {"r²SCAN": 104.76, "HSE06": 104.88, "PBEsol": 104.8}, "shifts": [{"from": "the substrate's own line", "eV": {"r²SCAN": 0.55, "HSE06": 0.65, "PBEsol": 0.5}, "initial-state_part_in_r²SCAN_eV": 0.57, "final-state_part_in_r²SCAN_eV": -0.02}], "in_r²SCAN": {"bader_charge_without_and_with_the_hole_e": [0.16, -0.59], "correction_for_the_hole's_images_already_included_eV": 2.32}}, {"line": "Ge 3d5/2", "atom": "Ge5", "which_is": "surface Ge bonded to 2 Si and Ge, and to Si of the species", "atoms_like_it_with_itself": 1, "bond_lengths_ang": {"Si": [2.4, 2.47], "Ge": [2.46], "species Si": [2.38]}, "height_over_the_clean_face's_outermost_heavy_atom_ang": -0.5, "binding_energy_eV": {"r²SCAN": 34.23, "HSE06": 34.28, "PBEsol": 34.21}, "shifts": [{"from": "the substrate's own line", "eV": {"r²SCAN": 0.31, "HSE06": 0.35, "PBEsol": 0.29}, "initial-state_part_in_r²SCAN_eV": 0.25, "final-state_part_in_r²SCAN_eV": 0.06}], "in_r²SCAN": {"bader_charge_without_and_with_the_hole_e": [-0.24, -0.89], "correction_for_the_hole's_images_already_included_eV": 2.37}}, {"line": "Si 2p3/2", "atom": "Si6", "which_is": "surface Si bonded to 2 Si and Ge, and to I of the species", "atoms_like_it_with_itself": 1, "bond_lengths_ang": {"Si": [2.36, 2.36], "Ge": [2.47], "species I": [2.49]}, "height_over_the_clean_face's_outermost_heavy_atom_ang": -0.6, "binding_energy_eV": {"r²SCAN": 104.86, "HSE06": 104.92, "PBEsol": 104.89}, "shifts": [{"from": "the substrate's own line", "eV": {"r²SCAN": 0.65, "HSE06": 0.7, "PBEsol": 0.6}, "initial-state_part_in_r²SCAN_eV": 0.53, "final-state_part_in_r²SCAN_eV": 0.12}], "in_r²SCAN": {"bader_charge_without_and_with_the_hole_e": [0.32, -0.72], "correction_for_the_hole's_images_already_included_eV": 2.38}}], "agreement_of_the_functionals": {"shifts_whose_sign_they_agree_on": 7, "shifts_whose_sign_they_disagree_on": 0, "their_mean_span": "0.13 eV, or 11% of the shifts' mean size"}, "clean_face's_top_atoms'_binding_energies_in_r²SCAN_eV": ["Ge bonded to Si and 2 Ge, 0.0 Å deep: 33.40", "Si bonded to 3 Ge, 0.9 Å deep: 104.36", "Ge bonded to 2 Si and Ge, 0.0 Å deep: 33.38", "Ge bonded to 3 Si, 0.1 Å deep: 33.32", "Si bonded to Si and 2 Ge, 0.9 Å deep: 104.31", "Si bonded to 2 Si and Ge, 0.9 Å deep: 104.28", "Ge bonded to Si and 3 Ge, 1.5 Å deep: 33.81", "Si bonded to Si and 3 Ge, 1.6 Å deep: 104.17"], "structure": {"about": "In Å, with z along the outward normal. The atoms with lines are numbered, and the rest of the species and the slab's nearest atoms follow.", "cell_ang": [[11.067, 0.0, 0.0], [0.0, 11.067, 0.0], [0.0, 0.0, 23.0]], "atoms": ["Si1 0.00 0.00 0.00", "I2 1.94 1.67 0.13", "I3 -3.45 2.64 0.18", "Si4 1.50 3.04 -2.24", "Ge5 -1.07 0.33 -2.10", "Si6 -2.89 2.00 -2.16", "H 0.73 -1.29 0.11", "H -0.73 0.27 1.26", "Si 0.74 1.17 -3.44", "Si -4.70 0.88 -3.18", "Si -1.83 3.79 -3.28", "Ge 3.57 3.92 -3.10", "Ge -2.00 -1.66 -3.20", "Ge -0.27 4.68 -1.57", "Ge 2.22 5.20 -4.71", "Si -0.62 2.48 -4.83", "Ge -3.37 -0.29 -4.78", "Ge 0.74 6.41 -3.09"]}, "run_times": ["the ground state of a slab in VASP, in PBEsol and then r²SCAN, with its answer to a field (77 atoms): 586 s on 16 vCPUs (AMD EPYC).", "the ground state of a slab in VASP, in PBEsol and then r²SCAN and then HSE06 (77 atoms): 1,143 s on 16 vCPUs (AMD EPYC).", "a core hole of a slab in VASP, in PBEsol and then r²SCAN, 6 runs (77 atoms): 385 to 571 s each on 16 vCPUs (AMD EPYC, Intel Xeon).", "a core hole of a slab in VASP, in PBEsol and then r²SCAN and then HSE06, 6 runs (77 atoms): 738 to 1,218 s each on 16 vCPUs (AMD EPYC, Intel Xeon)."]}